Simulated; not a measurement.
{"formula": "Ca3MgZn3", "space_group": "P2_1/m", "property": "orbital make-up of the electronic states", "method": {"name": "r²SCAN, with Löwdin's projections of the states", "program": "our DFT code", "known_error": "In our tests on 61 crystals, our DFT code and VASP agreed within 0.05 eV on a centre and 1 point on a share nine times in ten, but another choice of orbitals often changes a share by 10 to 60% of itself, and typically moves a centre by 0.1 eV, or by 0.3 for an early metal's d and 0.7 for a metal's p."}, "notes": ["Our DFT code projects the states on free atoms' orbitals, made orthogonal by Löwdin's method, and our own script averages over energy, so counts and shares are approximate.", "A shell's centre is the mean energy of the middle 80% of its filled states, over all its element's atoms, and its marks are the means around their 10% and 90% points. Its count includes its share of the bonds, so a formally empty shell has one too.", "In our tests against measurement (in arXiv:1505.05245 and arXiv:2007.11150), r²SCAN put the d states of Zn and Cd 1.6 to 3.2 eV too high.", "Energies are from the Fermi level, and states are counted down to −17 eV. A shell may have gaps between its marks, so its centre is a mean and needn't be a level. Weight in a distant band can pull a mark far out, and the centre too.", "Densities of states are of both spins, and are converged to about 5%, except beside narrow peaks and in dips. Those at the Fermi level are averaged over about 0.1 eV, so beside a steep edge they take in its tail.", "The empty d shell of Ca is projected on for the shares, and not for the counts.", "The d shell of Ca is wide enough to take in part of the neighbours' states, so its weight at the Fermi level can be too high."], "caution": "Some of these results are doubtful; see the notes after them.", "values": {"filled_shells": {"Zn 3d": {"electrons_per_atom": 10.0, "centre_eV": -7.39, "lower_mark_eV": -7.7, "upper_mark_eV": -7.1}}, "states_at_the_fermi_level_per_eV_per_atom": 0.67, "mean_states_per_eV_per_atom_in_ranges_from_the_fermi_level": {"−1.5 to 0 eV": 0.52, "−0.3 to 0 eV": 0.62, "0 to 0.3 eV": 0.67, "0 to 1.5 eV": 0.7}, "shares_at_the_fermi_level_percent": {"Ca 3d": 45, "the rest": 55}, "states_at_the_fermi_level_per_eV_per_atom_of_its_element": {"Ca 3d": 0.69, "Zn 3d": 0.006}}, "structure": {"cell": {"a": 8.942, "b": 4.387, "c": 10.403, "beta": 110.92}, "sites": [["Ca", "2e", 0.0269, 0.25, 0.2614], ["Ca", "2e", 0.6715, 0.25, 0.4174], ["Ca", "2e", 0.6868, 0.25, 0.8636], ["Mg", "2e", 0.2796, 0.25, 0.8317], ["Zn", "2e", 0.0571, 0.25, 0.562], ["Zn", "2e", 0.059, 0.25, 0.9729], ["Zn", "2e", 0.5261, 0.25, 0.0808]], "relaxed_in": "r²SCAN", "starting_structure": "a calculated one from the Alexandria database"}, "ground_state": {"method": "r²SCAN", "program": "our DFT code", "energy_above_hull_meV_per_atom": 41, "magnetic_order": "none"}, "notes_on_the_results": {"notes": ["Within 1.5 eV of the Fermi level the density of states, per eV and atom and averaged over about 0.1 eV, is highest (0.81) at +1.25 eV. Within 1.5 eV of the Fermi level it is lowest (0.38) at the lower end of that range.", "The rest of the states lies in shells that aren't named, such as most elements' outer s, or in no orbital, as between the atoms. At the Fermi level it is so large that the named shells are a poor description. Most metals' empty p shells aren't projected on, so their neighbours' counts and shares take in part of that weight.", "The remaining notes are on the crystal's structure and ground state.", "Another structure of this formula, one from Alexandria in space group C2/m, lies 18 meV per atom below the crystal."]}, "run_times": {"this_property": ["Our DFT code, r²SCAN single point with density of states, 2 runs (14 atoms, 160 k-points, 840-point k-mesh for the density of states): 44 to 51 s each on 16 vCPUs (AMD EPYC).", "Of these, the runs added for the analysis of the shells (methods run: r²SCAN) used 12 vCPU-minutes.", "Of these, the runs added for the analysis of the Fermi level (methods run: r²SCAN) used 14 vCPU-minutes.", "A calculation may also rest on runs that weren't added for it."]}}